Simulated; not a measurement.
{"formula": "Y4Zn", "space_group": "C2/m", "property": "magnetic ground state among collinear orders", "method": {"name": "r²SCAN", "program": "dft", "known_error": "On metals with no moment on V to Ni or in an f shell in our tests, it told rightly whether a magnet has a net moment or is an antiferromagnet in 4 of 7, gave moments to 7 of 18 that have no magnetic order, and made weak magnets' moments several times too large. Its competing phases and elements may have used any of our builds. Put on one zero, their energies agreed within 0.13 meV per atom in nine of ten, but about one magnetic run in fifty ended in another state."}, "notes": ["The moments are spins alone, and a site's is that within a sphere whose radius is about 0.4 of its atom's shortest bond.", "A label such as Y1 counts that element's sites, in the structure's order.", "The crystal's structure is within 0.1 Å of space group I4/m."], "caution": "Some of these results are doubtful; see the notes after them.", "values": {"magnetic_order": "antiferromagnetic", "kind_of_order_is_decided_in_this_method": true, "net_moment_μB_per_formula_unit": 0.0, "site_moments_μB": {"Y1": [0.11, -0.11], "Y2": [0.14, -0.14]}, "list_of_orders": [{"order": "spins opposed in none of the Y1–Y2 pairs at 3.50 Å, all of the Y1–Y1 pairs at 3.57 Å, none of the Y2–Y2 pairs at 3.61 Å, none at 3.63 Å, none of the Y1–Y1 pairs at 4.94 Å and none of the Y2–Y2 pairs at 4.97 Å", "energy_meV_per_magnetic_atom": -10.1}, {"order": "the ground state's order (spins opposed in none of the Y1–Y2 pairs at 3.50 Å, none of the Y1–Y1 pairs at 3.57 Å, none of the Y2–Y2 pairs at 3.61 Å, all at 3.63 Å, none of the Y1–Y1 pairs at 4.94 Å and none of the Y2–Y2 pairs at 4.97 Å)", "energy_meV_per_magnetic_atom": -9.8}, {"order": "spins opposed in all of the Y1–Y2 pairs at 3.50 Å, all of the Y1–Y1 pairs at 3.57 Å, none of the Y2–Y2 pairs at 3.61 Å, all at 3.63 Å, none of the Y1–Y1 pairs at 4.94 Å and none of the Y2–Y2 pairs at 4.97 Å", "energy_meV_per_magnetic_atom": -9.0}, {"order": "parallel spins", "energy_meV_per_magnetic_atom": 0}]}, "structure": {"cell": {"a": 12.68, "b": 3.616, "c": 8.963, "beta": 134.67}, "sites": [["Y", "4i", 0.0782, 0, 0.3429], ["Y", "4i", 0.2623, 0, 0.1857], ["Zn", "2b", 0, 0.5, 0]], "relaxed_in": "r²SCAN", "starting_structure": "a calculated one from the Alexandria database"}, "ground_state": {"method": "r²SCAN", "program": "dft", "energy_above_hull_meV_per_atom": 26}, "notes_on_the_results": {"notes": ["By their coarse meshes of k-points, the list's energies can be several meV off.", "The crystal's relaxation began in space group C2/m with 10 atoms in the primitive cell, and ended within 0.03 Å of a smaller cell in that group.", "Spins are parallel out to 3.51 Å, and opposed in half of the Y2–Y2 pairs at 3.61 Å and in none of the Y1–Y1 pairs at 3.62 Å. DFT often gives a metal weak moments that the real one lacks, so this one's may not be real.", "This is the lowest state found from 14 collinear starts. The list's distances and energies, per Y, are from rougher runs with fewer k-points, on the structure relaxed from parallel spins. With the two compared states relaxed and with the full k-points, this state lies 10.9 meV per Y below parallel spins. The order that is lowest in the list ends 0.3 meV per Y above this one. The list leaves out further states, from −5.1 up."]}}